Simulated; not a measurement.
{"formula": "Y4Ru2Pd", "space_group": "R-3m", "property": "relaxed structure and formation energy", "method": {"name": "r²SCAN", "program": "dft", "known_error": "On alloys and other crystals with few anions or none in our tests, it missed measured formation enthalpies by 0.05 eV per atom and volumes by 1.5% on average. Its competing phases and elements may have used any of our builds. Put on one zero, their energies agreed within 0.13 meV per atom in nine of ten, but about one magnetic run in fifty ended in another state."}, "notes": ["A learned potential took the relaxation's first steps, and DFT finished it. No distortion of lower symmetry was looked for, except any that an order of spins or orbitals brings, so the crystal may be unstable against one.", "The hull is built from a list of measured and predicted phases of these elements, in the same method. Most of those were relaxed by a learned potential and then loosely by DFT, which in a few left the potential's cell as it was.", "In our tests the cohesive energies of 22 transition metals missed by 0.4 eV per atom on average, and a compound carries its elements' errors in proportion.", "The states at the Fermi level are averaged over about 0.1 eV.", "A label such as Y1 counts that element's sites, in the structure's order.", "The formation energy is relative to hcp Y (ferromagnetic in r²SCAN, unlike the real metal; the moments lower that metal by about 40 meV per Y atom), hcp Ru and fcc Pd (ferromagnetic in r²SCAN, unlike the real metal; the moments lower that metal by about 10 meV per Pd atom).", "Our list of phases has no other structure of this formula, so none was compared."], "structure": {"cell": {"a": 4.822, "c": 23.515}, "sites": [["Y", "6c", 0, 0, 0.1275], ["Y", "6c", 0, 0, 0.3781], ["Ru", "6c", 0, 0, 0.2519], ["Pd", "3a", 0, 0, 0]], "relaxed_in": "r²SCAN", "before_relaxation": {"source": "a calculated one from the Alexandria database", "space_group": "R-3m", "cell": {"a": 4.857, "c": 23.607}, "sites": [["Y", "6c", 0, 0, 0.1277], ["Y", "6c", 0, 0, 0.3782], ["Ru", "6c", 0, 0, 0.2518], ["Pd", "3a", 0, 0, 0]]}}, "values": {"formation_energy_eV_per_atom": -0.46, "energy_above_hull_meV_per_atom": 61, "cohesive_energy_eV_per_atom": 5.2, "band_gap_eV": 0.0, "states_at_fermi_level_per_eV_per_atom": 0.42, "unenhanced_sommerfeld_coefficient_mJ_per_K2_per_mol_of_atoms": 1.0, "density_g_per_cm3": 6.99, "volume_Å3_per_atom": 22.54, "magnetic_order": "none", "dimensions_of_bonding": 3, "is_polar": false, "nearest_neighbours_Å": {"Y–Ru": 2.91, "Y–Pd": 2.98}, "neighbours": {"Y1": "4 Ru (1 at 2.93 and 3 at 2.99 Å), 1 Pd at 3.00 Å and 6 Y (3 at 3.34 and 3 at 3.40 Å)", "Y2": "4 Ru (3 at 2.91 and 1 at 2.97 Å), 3 Pd at 2.98 Å and 6 Y (3 at 3.40 and 3 at 3.49 Å)", "Ru": "8 Y at 2.91 to 2.99 Å and 3 Pd at 3.38 Å", "Pd": "8 Y (6 at 2.98 and 2 at 3.00 Å) and 6 Ru at 3.38 Å"}, "lowest_mixture_of_other_formulas": [{"formula": "Y2RuPd", "space_group": "P4/mmm", "share_of_atoms": 0.571, "formation_energy_eV_per_atom": -0.666, "structure_is_from": "OQMD"}, {"formula": "Y7Ru3", "space_group": "Pnma", "share_of_atoms": 0.286, "formation_energy_eV_per_atom": -0.326, "structure_is_by_analogy": true}, {"formula": "Y3Ru2", "space_group": "I4/mmm", "share_of_atoms": 0.143, "formation_energy_eV_per_atom": -0.331, "structure_is_by_analogy": true}], "energy_above_that_mixture_meV_per_atom": 61}, "notes_on_the_results": {"notes": ["No lower state came from starting with parallel spins."]}, "run_times": {"relaxation_and_ground_state": ["The learned potential PET-MAD, first guess at the structure, which DFT may not use (7 atoms): 15 s on 4 vCPUs (AMD EPYC).", "r²SCAN single point, 5 runs (7 atoms): from 8 s (242 k-points, light settings) to 15 s (500 k-points) on 4 vCPUs (AMD EPYC), summing to 59 s.", "r²SCAN relaxation (7 atoms, 256 k-points, 5 steps): 14 s on 4 vCPUs (AMD EPYC).", "r²SCAN single point with band energies (7 atoms, 256 k-points, bands at 154 k-points): 16 s on 4 vCPUs (AMD EPYC).", "Together these used 6.9 vCPU-minutes."]}}